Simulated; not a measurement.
{"material": "amorphous SiO₂/largely crystalline HfO₂ with an oxide layer of 75% Ba and 25% Po", "family": "dipole layers between amorphous silica and largely crystalline hafnia", "design": {"dopant": "Ba", "codopant": "Po", "share": 25}, "added_cations_1e14_per_cm2": {"Ba": 5.44, "Po": 1.81}, "method": "Learned potentials made this structure. NEP89 quenched the two films, and PET-MAD relaxed them, and then, with every mass set to 25 u, melted the middle of the stack at 5000 K, held it at 3200 K for 4.5 ps, cooled it to 1400 K in 9 ps and then to 100 K, and relaxed it. r²SCAN at 500 eV (PAW, Γ point, dipole correction) then relaxed it for up to 12 steps, towards 0.12 eV/Å. Atoms tagged 0 stayed where the potentials put them, and those tagged 2 moved as one body. The undoped stacks' and crystalline oxides' values were calculated beforehand in the DFT code, with the same PAW files. A threshold shift is the vacuum step of a blank, which is the same stack with a layer of HfO₂, less this stack's.", "check_against_measurements": "This method missed its check: for six elements, differences between mean shifts were 0.32 V off, where 0.25 was allowed and predicting no change gives 0.44. That supports a large change's direction, and not its size. The other quantities are unchecked. No measured shift was compared for Ba. No measured shift was compared for Po.", "limits": "There is no silicon channel, gate metal or fixed charge, and the layer was put at the interface by hand. The potentials have no explicit long-range electrostatics. PET-MAD's energies favour large dipoles more than r²SCAN's do, so it probably exaggerates differences between layers. The slab's free faces can set its gap. The melt's height is fixed by an assumed volume for each oxide, which the added thickness mostly repeats.", "note": "This is one small glass. Its step scatters from glass to glass by 0.6 to 1.2 V, depending on the layer, so only the mean of many is a prediction. A state's shares are as the DFT code divides it among the atoms, and another division would give other shares.", "zero_of_the_shifts": "The blank only adds HfO₂ to HfO₂, which should shift nothing, yet its vacuum step lies 0.26 ± 0.05 V from that of the stack with no layer, for an unknown cause. So the zero of these shifts is unsure by about that much, and those from the blank were mostly more negative than the measured ones.", "threshold_shift_of_all_cells_V": {"mean": -1.208, "standard_error": 0.083, "cells": 128, "mean_from_the_stack_with_no_layer": -0.944}, "r2SCAN": {"vacuum_step_hafnia_less_silica_eV": 0.707, "slab_gap_eV": 2.852, "highest_filled_state_shares": {"O": 0.95, "Si": 0.0, "Hf": 0.05, "Ba": 0.0, "Po": 0.0}, "lowest_empty_state_shares": {"O": 0.47, "Si": 0.04, "Hf": 0.0, "Ba": 0.01, "Po": 0.48}, "threshold_shift_V": -1.973, "largest_force_left_eV_per_angstrom": 0.101, "dopants": {"Ba": {"effective_coordination_number": 5.91, "oxygen_bond_angstrom": 2.697, "share_of_its_oxygens_on_Si": 0.62, "share_of_its_oxygens_on_Hf": 0.53}, "Po": {"effective_coordination_number": 3.14, "oxygen_bond_angstrom": 2.034, "share_of_its_oxygens_on_Si": 0.71, "share_of_its_oxygens_on_Hf": 0.14}}, "Si_O_Si_bridges": 41, "oxygens_on_one_Si": 17, "O_O_bonds": 0}, "structure_from_the_learned_potentials": {"cell_angstrom": [10.5, 10.5, 30.0], "elements": "O O Si O O O O O O Si Si O Si Si Si O O O Si O O O Si O O O Si Si O O Si O O O Si O Si O O Si O O O O O Si O Si O Si Si O O Si Si Si O O O O O Si O O O O Si Si O O O O Hf O O Hf Hf O O Hf O O O Hf O O O O O O O O O Hf O O O Hf Hf O O Hf O Hf O O Hf O Hf O Hf O O O Hf O Hf Hf O O O O O Hf Hf O Hf Hf Hf Hf O O O O O O Hf O O O O Hf O O Ba Po O O O Ba O Po O Ba O O O Ba O Ba O Ba", "tags": "011110111000001011111011111000010110111000100010011000110110111011010101211221211111222112112222112221111222212121111222221121121111112211222222111111111111111111", "positions_angstrom": [[4.499, 5.243, 8.243], [1.871, 2.598, 10.01], [5.283, 3.418, 11.796], [7.541, 8.197, 13.245], [3.791, 8.593, 12.482], [5.368, 9.921, 8.073], [8.386, 5.198, 14.311], [1.94, 0.678, 11.733], [1.654, 0.072, 14.436], [0.792, 3.009, 8.894], [7.914, 2.068, 6.619], [8.447, 5.785, 8.753], [2.76, 0.124, 5.879], [0.438, 2.083, 6.109], [8.865, 5.856, 10.278], [2.792, 8.955, 5.466], [6.584, 2.476, 11.951], [10.491, 5.971, 10.272], [0.758, 4.069, 13.098], [8.275, 4.514, 11.007], [5.447, 1.569, 16.265], [0.823, 3.657, 5.724], [3.524, 8.248, 10.977], [6.162, 0.982, 10.082], [9.853, 8.882, 12.171], [8.653, 1.563, 11.061], [2.451, 2.145, 11.507], [3.788, 9.513, 8.267], [1.086, 4.467, 8.175], [6.609, 2.054, 5.614], [2.963, 7.455, 6.296], [4.479, 7.064, 10.317], [4.731, 3.863, 5.989], [7.264, 0.46, 13.112], [4.234, 5.527, 9.821], [4.02, 1.155, 5.46], [4.096, 0.92, 17.315], [1.166, 5.55, 12.481], [8.195, 7.125, 10.986], [8.201, 5.135, 7.296], [9.337, 1.757, 5.866], [6.716, 5.608, 6.727], [0.346, 4.243, 14.648], [8.079, 3.522, 7.323], [2.84, 0.066, 7.498], [6.01, 0.874, 8.489], [5.241, 4.524, 10.591], [5.057, 2.26, 6.147], [9.622, 5.495, 6.525], [9.11, 3.108, 11.05], [7.177, 0.854, 11.454], [3.342, 8.028, 7.774], [1.396, 0.926, 5.419], [5.08, 5.308, 6.714], [1.452, 6.07, 10.939], [9.572, 4.984, 15.471], [7.493, 1.018, 7.81], [4.045, 2.404, 11.541], [5.29, 4.272, 13.198], [1.676, 6.366, 6.313], [2.669, 5.238, 10.266], [8.328, 8.534, 11.823], [9.885, 3.118, 9.629], [4.261, 6.503, 5.916], [1.923, 7.631, 10.942], [10.272, 6.402, 15.878], [0.707, 5.04, 6.663], [10.135, 7.9, 16.55], [0.707, 1.94, 7.691], [2.017, 3.12, 12.786], [5.08, 1.998, 7.76], [3.43, 9.467, 9.859], [9.081, 4.668, 23.042], [5.768, 7.242, 20.007], [7.234, 2.244, 18.503], [3.83, 2.081, 24.148], [7.33, 2.082, 24.15], [4.217, 2.259, 18.47], [5.579, 6.03, 24.523], [3.991, 6.204, 20.339], [0.587, 7.886, 19.826], [8.957, 2.205, 20.474], [8.806, 7.317, 20.55], [1.971, 9.04, 18.943], [0.326, 8.804, 22.766], [9.082, 3.226, 24.572], [3.829, 8.804, 22.763], [4.289, 5.012, 18.758], [6.775, 9.378, 15.985], [3.834, 6.082, 22.564], [5.564, 10.228, 20.971], [9.063, 4.784, 20.896], [7.324, 8.803, 22.765], [9.074, 9.916, 23.049], [7.328, 6.084, 22.564], [9.075, 0.782, 24.522], [2.145, 2.117, 20.481], [0.192, 6.061, 20.453], [5.577, 9.92, 23.052], [7.334, 3.554, 22.756], [2.079, 3.223, 24.566], [0.314, 1.276, 20.365], [7.71, 10.117, 18.878], [9.046, 3.643, 18.903], [1.082, 8.446, 17.06], [0.33, 6.084, 22.563], [5.582, 4.67, 23.041], [5.578, 0.785, 24.529], [0.326, 7.327, 24.152], [0.199, 10.285, 18.973], [3.828, 7.328, 24.152], [5.584, 2.199, 20.645], [9.074, 8.472, 24.577], [0.104, 2.385, 18.592], [8.021, 9.764, 14.604], [10.465, 5.098, 18.759], [7.234, 0.901, 20.466], [0.328, 2.081, 24.146], [2.077, 6.028, 24.519], [3.832, 3.552, 22.754], [2.078, 0.781, 24.519], [0.326, 0.833, 22.563], [7.655, 9.735, 10.975], [9.254, 8.902, 19.453], [7.324, 7.328, 24.153], [2.091, 5.318, 20.783], [6.925, 0.542, 17.247], [2.077, 9.915, 23.047], [7.258, 6.085, 20.494], [5.654, 3.549, 19.199], [5.581, 4.812, 20.952], [8.991, 7.96, 17.663], [2.274, 9.997, 20.813], [7.275, 4.845, 18.886], [3.836, 0.833, 22.565], [2.078, 8.471, 24.575], [3.816, 0.944, 20.312], [2.945, 1.842, 16.238], [7.325, 0.834, 22.566], [0.33, 3.553, 22.752], [5.575, 8.475, 24.581], [2.082, 4.667, 23.041], [9.078, 6.03, 24.521], [5.58, 3.228, 24.567], [1.412, 8.215, 13.716], [3.492, 0.748, 14.54], [5.223, 10.495, 18.216], [3.277, 7.589, 19.083], [9.731, 8.883, 15.283], [5.361, 7.778, 17.407], [3.885, 10.03, 16.109], [6.59, 6.122, 13.502], [8.383, 0.907, 15.77], [0.283, 10.252, 10.239], [5.849, 6.342, 15.252], [9.068, 3.998, 16.619], [9.043, 10.2, 21.016], [0.395, 0.799, 16.547], [10.025, 3.33, 12.359], [2.132, 3.847, 18.067], [2.833, 0.29, 18.353], [7.092, 2.804, 14.647]]}, "structure_after_r2SCAN": {"cell_angstrom": [10.5, 10.5, 30.0], "elements": "O O Si O O O O O O Si Si O Si Si Si O O O Si O O O Si O O O Si Si O O Si O O O Si O Si O O Si O O O O O Si O Si O Si Si O O Si Si Si O O O O O Si O O O O Si Si O O O O Hf O O Hf Hf O O Hf O O O Hf O O O O O O O O O Hf O O O Hf Hf O O Hf O Hf O O Hf O Hf O Hf O O O Hf O Hf Hf O O O O O Hf Hf O Hf Hf Hf Hf O O O O O O Hf O O O O Hf O O Ba Po O O O Ba O Po O Ba O O O Ba O Ba O Ba", "tags": "011110111000001011111011111000010110111000100010011000110110111011010101211221211111222112112222112221111222212121111222221121121111112211222222111111111111111111", "positions_angstrom": [[4.499, 5.243, 8.243], [1.849, 2.628, 10.027], [5.317, 3.498, 11.728], [7.455, 8.2, 13.151], [3.721, 8.589, 12.507], [5.368, 9.921, 8.073], [8.215, 5.148, 14.045], [2.098, 0.744, 11.777], [1.2, 0.093, 14.248], [0.792, 3.009, 8.894], [7.914, 2.068, 6.619], [8.447, 5.785, 8.753], [2.76, 0.124, 5.879], [0.438, 2.083, 6.109], [8.858, 5.866, 10.278], [2.792, 8.955, 5.466], [6.615, 2.572, 11.877], [10.484, 5.981, 10.273], [0.774, 4.099, 13.064], [8.29, 4.519, 10.993], [4.996, 1.499, 16.173], [0.823, 3.657, 5.724], [3.484, 8.282, 10.99], [6.147, 0.966, 10.078], [9.879, 8.707, 12.129], [8.654, 1.572, 11.115], [2.505, 2.231, 11.499], [3.788, 9.513, 8.267], [1.086, 4.467, 8.175], [6.609, 2.054, 5.614], [2.963, 7.455, 6.296], [4.457, 7.121, 10.3], [4.731, 3.863, 5.989], [6.974, 0.472, 13.048], [4.232, 5.586, 9.811], [4.02, 1.155, 5.46], [3.63, 0.845, 17.191], [1.191, 5.588, 12.474], [8.127, 7.129, 10.922], [8.201, 5.135, 7.296], [9.337, 1.757, 5.866], [6.716, 5.608, 6.727], [0.222, 4.273, 14.564], [8.079, 3.522, 7.323], [2.84, 0.066, 7.498], [6.01, 0.874, 8.489], [5.301, 4.631, 10.553], [5.057, 2.26, 6.147], [9.622, 5.495, 6.525], [9.11, 3.113, 11.017], [7.15, 0.888, 11.447], [3.342, 8.028, 7.774], [1.396, 0.926, 5.419], [5.08, 5.308, 6.714], [1.447, 6.114, 10.934], [9.33, 4.934, 15.278], [7.493, 1.018, 7.81], [4.078, 2.514, 11.434], [5.235, 4.344, 13.123], [1.676, 6.366, 6.313], [2.672, 5.276, 10.263], [8.33, 8.51, 11.79], [9.852, 3.082, 9.571], [4.261, 6.503, 5.916], [1.898, 7.67, 10.898], [9.922, 6.386, 15.709], [0.707, 5.04, 6.663], [9.732, 7.856, 16.427], [0.707, 1.94, 7.691], [2.077, 3.178, 12.811], [5.08, 1.998, 7.76], [3.424, 9.493, 9.854], [8.624, 4.514, 22.93], [5.332, 7.126, 19.923], [6.797, 2.157, 18.388], [3.372, 1.927, 24.035], [6.872, 1.928, 24.037], [3.754, 2.162, 18.366], [5.122, 5.876, 24.41], [3.541, 6.095, 20.225], [0.139, 7.761, 19.658], [8.486, 2.076, 20.41], [8.358, 7.189, 20.41], [1.544, 8.937, 18.838], [-0.132, 8.65, 22.654], [8.625, 3.072, 24.459], [3.372, 8.65, 22.65], [3.856, 4.927, 18.623], [6.338, 9.326, 15.857], [3.376, 5.928, 22.451], [5.108, 10.092, 20.844], [8.605, 4.648, 20.776], [6.867, 8.648, 22.652], [8.617, 9.762, 22.937], [6.87, 5.93, 22.451], [8.618, 0.628, 24.409], [1.686, 1.984, 20.392], [-0.263, 5.956, 20.335], [5.12, 9.766, 22.94], [6.877, 3.4, 22.643], [1.621, 3.069, 24.453], [-0.151, 1.137, 20.281], [7.223, 9.978, 18.768], [8.584, 3.515, 18.893], [0.695, 8.365, 16.92], [-0.127, 5.93, 22.45], [5.125, 4.516, 22.928], [5.121, 0.631, 24.416], [-0.131, 7.173, 24.04], [-0.252, 10.17, 18.861], [3.371, 7.174, 24.04], [5.13, 2.074, 20.53], [8.616, 8.318, 24.464], [-0.362, 2.281, 18.535], [7.641, 9.765, 14.565], [9.974, 4.993, 18.651], [6.753, 0.753, 20.384], [-0.129, 1.926, 24.033], [1.62, 5.874, 24.406], [3.375, 3.398, 22.641], [1.621, 0.627, 24.406], [-0.132, 0.679, 22.45], [7.75, 9.784, 10.979], [8.806, 8.788, 19.333], [6.867, 7.174, 24.041], [1.642, 5.217, 20.62], [6.465, 0.46, 17.169], [1.62, 9.761, 22.934], [6.808, 5.959, 20.397], [5.192, 3.446, 19.09], [5.118, 4.685, 20.826], [8.567, 7.876, 17.514], [1.834, 9.857, 20.691], [6.821, 4.736, 18.756], [3.378, 0.679, 22.452], [1.62, 8.317, 24.462], [3.357, 0.835, 20.219], [2.498, 1.817, 16.104], [6.868, 0.68, 22.453], [-0.127, 3.399, 22.639], [5.118, 8.321, 24.468], [1.624, 4.513, 22.928], [8.621, 5.876, 24.408], [5.123, 3.074, 24.454], [1.3, 8.131, 13.919], [3.036, 0.754, 14.417], [4.746, 10.385, 18.074], [2.869, 7.503, 18.963], [9.361, 8.886, 15.193], [5.029, 7.69, 17.367], [3.394, 9.964, 15.918], [6.455, 6.156, 13.4], [7.968, 0.87, 15.753], [0.309, 10.271, 10.434], [5.751, 6.323, 15.156], [8.753, 3.915, 16.352], [8.592, 10.065, 20.894], [-0.0, 0.744, 16.468], [10.148, 3.33, 12.219], [1.661, 3.759, 18.012], [2.356, 0.203, 18.202], [6.728, 2.883, 14.79]]}, "run_times": ["melt and quench of 2 cells with the learned potential PET-MAD, 64 runs (162 atoms): 1,970 to 12,846 s each on 4 vCPUs (AMD EPYC, Intel Xeon).", "r²SCAN relaxation, 128 runs (162 atoms): 371 to 2,532 s each on 16 vCPUs (AMD EPYC, Intel Xeon).", "HSE06 single point, 4 runs (162 atoms): 584 to 1,464 s each on 16 vCPUs (AMD EPYC, Intel Xeon)."]}